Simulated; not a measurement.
{"formula": "Sr3Al3N5", "space_group": "P-1", "property": "Bader charges", "method": {"name": "r²SCAN, with Bader's analysis of the density", "program": "our DFT code", "known_error": "In our tests on over 100 crystals, our DFT code's and VASP's mean charges of an element differed by 0.01 e in the median, and by about 0.3 e at most, in perchlorates, where our DFT code's match a calculation with all the electrons."}, "notes": ["Sites are numbered by element in the order of the structure's list, and are given only where an element's atoms differ by 0.05 e or more.", "A Bader charge is not an oxidation state: in a salt it's usually smaller, and in an alloy it also counts how the atoms share the space.", "Our own script averages the atoms' charges, and gives any maximum of the density on a bond between two like atoms of a non-metal or metalloid to those atoms.", "The remaining notes are on the crystal's structure and ground state.", "The gap in r²SCAN is typically 20 to 30% too narrow, by our tests."], "structure": {"cell": {"a": 5.729, "b": 7.249, "c": 8.57, "alpha": 108.91, "beta": 102.72, "gamma": 96.12}, "sites": [["Sr", "2i", 0.1638, 0.1556, 0.2083], ["Sr", "2i", 0.1693, 0.3582, 0.8787], ["Sr", "2i", 0.3115, 0.9229, 0.6085], ["Al", "2i", 0.2006, 0.4615, 0.5758], ["Al", "2i", 0.3891, 0.6144, 0.2912], ["Al", "2i", 0.4104, 0.8178, 0.9735], ["N", "2i", 0.1236, 0.5516, 0.387], ["N", "2i", 0.2706, 0.0194, 0.9111], ["N", "2i", 0.2815, 0.7197, 0.1213], ["N", "2i", 0.3249, 0.225, 0.5317], ["N", "2i", 0.4487, 0.6081, 0.7818]], "relaxed_in": "r²SCAN", "starting_structure": "a calculated one from the Materials Project"}, "values": {"mean_charges_e": {"Sr": 1.46, "Al": 2.45, "N": -2.34}, "charges_of_unlike_sites_e": {"N1": -2.41, "N2": -2.29, "N3": -2.31, "N4": -2.3, "N5": -2.4}, "mean_basin_volumes_Å3": {"Sr": 17.5, "Al": 4.0, "N": 19.3}}, "ground_state": {"method": "r²SCAN", "program": "our DFT code", "energy_above_hull_meV_per_atom": 0, "magnetic_order": "none"}, "run_times": {"this_property": ["Our DFT code, r²SCAN single point with Bader charges (22 atoms, 140 k-points): 15 s on 16 vCPUs (AMD EPYC)."]}}